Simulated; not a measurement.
{"fragment": "Cu(P(CH3)3)(acac)", "formula": "CuPC8H16O2", "abbreviations": {"acac": "acetylacetonate, C5H7O2"}, "face": "η₂-CuAl(001)", "about": "Part of a network of reactions for the thermal atomic layer deposition of CuAl on itself. The slab was cut from the crystal at rev-vdW-DF2's lattice (a = 12.064, b = 4.085, c = 6.914 Å), and is 11.3 Å thick, with its lowest 70% of atoms held and Al and Cu outermost. That cell is monoclinic, with β = 124.9°. In rev-vdW-DF2 it had the lowest surface energy of 43 endings of 6 low-index faces that aren't polar, each in its smallest cell, at chemical potentials midway between those of the film's equilibria with its two neighbouring solids. In rev-vdW-DF2's tests of this slab with Cl, CO and an adatom, a finer k-mesh than the energies' moved an energy of adsorption by up to 0.02 eV (1.6%), a wider cell (where the site was the same) by 0.01 eV (1.1%), and more held layers by 0.05 eV (3.6%), where the percentages are of those energies' mean size. The film is taken to be this form of the crystal, though it may grow in another, or be amorphous.", "method": "Plane-wave PAW DFT. rev-vdW-DF2 made the structures and vibrations, from starts that learned potentials proposed, and r²SCAN+rVV10, optB88-vdW and RPBE are single points on those structures. optB88-vdW is close kin to rev-vdW-DF2, so their agreement shows little, and RPBE has no dispersion, so it binds large fragments too weakly. A star marks what is adsorbed. Each fragment is alone in its cell on a clean face, where a film that grows is crowded and rough. Energies are electronic, with no zero-point energy unless they say so. The slab is Al72Cu66, with its lowest 96 atoms held, in a cell of 1.48 nm² by 30 Å, with a dipole correction. Its k-mesh is 2×2 shifted for structures and 3×3 shifted for energies, which are extrapolated from a Gaussian smearing of 0.2 eV. Each energy had a search for lower electronic states. rev-vdW-DF2's also tested for a magnet, and the other methods have spin only where it found one. Free molecules and solids were relaxed in rev-vdW-DF2 too, in cells and meshes of their own, and each method has one cutoff for them and the slab. Atoms count as bonded within 1.22 times the sum of their covalent radii plus 0.1 Å, and hollows of different stacking aren't told apart. Wavenumbers are with the slab held still, so by the reduced mass the stretch of a bond to one of its atoms is too low, by up to about half where that atom is much the lighter.", "search": "The learned potential PET-MAD relaxed 112 starts, which were made by bringing the free molecule down onto the face, and as that could put its centre on the slab, 72 more that were docked. It then tried 96 changes to the lowest. Another learned potential relaxed 144 more starts. DFT relaxed 4 of the proposed structures.", "known_errors": ["Against 9 binding energies of H, O and small molecules on Ru, Rh and Ir, derived from measurements, the mean absolute error was 0.33 eV (29% of the mean size) in rev-vdW-DF2, 0.49 (43%) in r²SCAN+rVV10, 0.33 (29%) in optB88-vdW and 0.29 (25%) in RPBE. In rev-vdW-DF2, all of them were too strong. RPBE's error is mostly that of NH₃ and two alkanes, which it binds too weakly or not at all. In rev-vdW-DF2, 7 differences between them of over 0.2 eV (0.61 on average) were 25% off, and 100% had the right sign. So rev-vdW-DF2 missed our pass mark (0.2 eV and 25%, with differences under 50% off and 85% right in sign). Trends between faces are barely tested. No measured case had a halogen, a precursor or a large ligand, or was on Mo or a compound.", "In all 26 whole reactions that were checked against tabulated enthalpies (of metal halides, carbonyls and RuO₄), all four methods put the way from the gaseous precursor to the film too far uphill, by a mean 1.6 to 1.9 eV a molecule (47% to 57% of the mean size). Their spread doesn't show this error, and how it's shared among the steps is unknown.", "A random 75 early fragments were searched again, about three times as hard and from another seed. In rev-vdW-DF2 that found a state over 0.1 eV lower (3% of a mean formation energy) in 6 of them, by at most 0.8 eV. The larger ones among them had had about 50 to 65 starts on PET-MAD, where later ones have 112."], "first_starts_that_became_something_else_on_PET-MAD": {"Cu(P(CH3)3)* + acac*": 1}, "adsorption_energy_eV": {"reaction": "Cu(P(CH3)3)(acac)(g) → Cu(P(CH3)3)(acac)*", "rev-vdW-DF2": -3.27, "r²SCAN+rVV10": -3.6, "optB88-vdW": -3.49, "RPBE": -1.33, "range": "2.27 eV, 78% of their mean size (0.33 eV without RPBE)", "signs": "agree"}, "formation_energy_eV": {"reaction": "Cu(solid) + 8 CH4(g) + 2 H2O(g) + PH3(g) → Cu(P(CH3)3)(acac)* + 11.5 H2(g)", "rev-vdW-DF2": 3.74, "r²SCAN+rVV10": 4.3, "optB88-vdW": 3.34, "RPBE": 6.79, "range": "3.45 eV, 76% of their mean size (0.96 eV without RPBE)", "signs": "agree"}, "desorption": {"about": "Whole, by detailed balance with an ideal gas, assuming that every collision sticks with no barrier, on 15 sites a nm². It may react sooner. The adsorbate's atoms vibrate harmonically on a rigid slab, with imaginary modes and those under 50 cm⁻¹ raised to that, which understates the entropy of what is loosely bound.", "°C": [200, 300, 400], "rev-vdW-DF2_zero_point_change_on_adsorbing_eV": -0.03, "free_energy_of_adsorption_at_10_Pa_eV": {"rev-vdW-DF2": [-1.81, -1.51, -1.22], "r²SCAN+rVV10": [-2.15, -1.85, -1.55], "optB88-vdW": [-2.03, -1.73, -1.43], "RPBE": [0.13, 0.43, 0.72]}, "log10_rate_constant_per_s": {"rev-vdW-DF2": [-15.6, -9.6, -5.5], "r²SCAN+rVV10": [-19.1, -12.6, -8.0], "optB88-vdW": [-17.9, -11.5, -7.1], "RPBE": [5.1, 7.4, 9.1], "range": [24.2, 20.0, 17.1], "range_without_RPBE": [3.5, 3.0, 2.5]}}, "in_rev-vdW-DF2": {"bonded": "Cu to 2 Al and 2 Cu; O to 1 Al (×2)", "bonds_to_the_slab_Å": {"Cu1–Al(s)": [2.44, 2.75], "Cu1–Cu(s)": [2.49, 2.66], "O7–Al(s)": [1.85], "O15–Al(s)": [1.83]}, "own_bonds_Å": {"C2–C6": 1.49, "C6–O7": 1.32, "C6–C8": 1.4, "C8–C10": 1.4, "C10–C11": 1.49, "Cu1–O15": 2.21, "C10–O15": 1.32, "Cu1–P20": 2.24, "C16–P20": 1.83, "P20–C21": 1.83, "P20–C25": 1.84}, "bader_charge_e": -1.13, "bader_charges_e": {"Cu1": 0.03, "C2": 0.02, "C6": 0.63, "O7": -1.34, "C8": -0.03, "C10": 0.63, "C11": 0.01, "O15": -1.35, "C16": -0.55, "P20": 1.55, "C21": -0.54, "C25": -0.52}, "work_function_eV": {"clean": 4.1, "with_it": 2.94}, "d_band_centre_of_the_bonded_atoms_when_clean_eV": -3.58, "largest_move_of_a_slab_atom_Å": 0.32, "wavenumbers_cm-1": "33 46 49 53 71 74 85 95 106 120 125 140 146 151 172 183 188 201 205 209 216 241 248 250 325 346 368 423 470 481 580 610 644 707 715 771 801 821 827 907 925 931 934 937 982 993 996 1003 1152 1243 1264 1266 1286 1312 1339 1344 1350 1392 1396 1400 1402 1404 1407 1411 1416 1423 1443 1512 2866 2884 2928 2928 2936 2939 2942 3003 3007 3018 3023 3026 3033 3033 3036 3093", "poses_and_their_eV_above_it_on_the_structures_mesh": [["Cu to 2 Al and 2 Cu; O to 1 Al (×2)", 0.0], ["Cu to 1 Al and 1 Cu; C to 1 Al; O to 1 Al (×2)", 0.2]], "structure_Å": "Cu1 0.00 0.00 1.53; C2 -3.54 -1.62 3.65; H3 -3.66 -2.33 4.48; H4 -3.64 -0.59 4.03; H5 -4.37 -1.76 2.93; C6 -2.24 -1.79 2.94; O7 -2.04 -0.96 1.93; C8 -1.30 -2.75 3.33; H9 -1.59 -3.40 4.15; C10 -0.02 -2.93 2.81; C11 0.90 -4.00 3.31; H12 1.81 -3.56 3.73; H13 0.41 -4.64 4.06; H14 1.24 -4.62 2.46; O15 0.48 -2.12 1.90; C16 1.36 2.41 3.64; H17 1.26 2.94 4.60; H18 2.32 1.87 3.60; H19 1.34 3.13 2.81; P20 -0.01 1.21 3.42; C21 -1.50 2.26 3.62; H22 -1.52 3.01 2.82; H23 -1.50 2.77 4.60; H24 -2.41 1.64 3.53; C25 0.04 0.26 4.99; H26 0.04 0.94 5.86; H27 0.95 -0.35 5.01; H28 -0.82 -0.41 5.04; Cu(s) -0.24 -0.40 -1.09; Cu(s) 1.90 0.33 -0.04; Al(s) -0.12 1.87 -0.04; Al(s) 1.16 -2.10 0.20; Al(s) -2.46 -1.11 0.13"}, "run_times": ["a search for a fragment's poses with the learned potential PET-MAD (166 atoms): 3,077 s on 16 vCPUs (AMD EPYC).", "relaxations with a learned potential, and not DFT (166 atoms): 48 s on one shared H100.", "rev-vdW-DF2 relaxation of a slab, 5 runs (138 to 166 atoms): 83 to 1,781 s each on 16 vCPUs (AMD EPYC, Intel Xeon).", "rev-vdW-DF2 single point on a slab, with a search for lower electronic states, 3 runs (138 to 166 atoms): 58 to 2,097 s each on 16 vCPUs (AMD EPYC, Intel Xeon).", "r²SCAN+rVV10 single point on a slab, with a search for lower electronic states, 2 runs (138 to 166 atoms): 311 to 524 s each on 16 vCPUs (AMD EPYC).", "optB88-vdW single point on a slab, with a search for lower electronic states, 2 runs (138 to 166 atoms): 105 to 238 s each on 16 vCPUs (AMD EPYC, Intel Xeon).", "RPBE single point on a slab, with a search for lower electronic states, 2 runs (138 to 166 atoms): 166 to 318 s each on 16 vCPUs (Intel Xeon).", "rev-vdW-DF2 force constants of an adsorbate by finite differences in the DFT code, 5 runs (166 atoms): 1,098 to 4,615 s each on 16 vCPUs (AMD EPYC, Intel Xeon)."]}